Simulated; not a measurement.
{"series": "Guests making the same hops into vacancies of amorphous Cu₅₀Zr₅₀, in which only the guest changes", "guest": "Pd", "host": "amorphous Cu₅₀Zr₅₀", "what": "One Pd atom on a site of Cu or Zr, hopping into a vacancy of that site's element beside it. A real glass needn't diffuse by vacancies, which can close up, above all when it's warm.", "method": "Plane-wave PAW DFT in our DFT code, in neutral cells at the host's own lattice, with a Gaussian smearing of 0.1 eV and no vibrational terms. r²SCAN relaxed the atoms to about 0.025 eV/Å, and ran climbing-image elastic bands to 0.06, at the one k-point (¼, ¼, ¼) and without the program's default test that a top has only one unstable direction. Its energies are single points with a search for lower electronic states, on a shifted 2×2×2 mesh, with a smooth cutoff centred on 510 eV, and are extrapolated to no smearing. PBEsol and RPBE have the same structures, scaled to the host's volume in that functional, with no relaxation or search of their own, so a very low barrier can come out negative. They start from r²SCAN's state, or for a foreign guest from V to Ni afresh, with a moment on it.", "search": "The learned potential PET-MAD-S 1.6 tried 96 random vacancies, each with up to three of its nearest like atoms. 54 stayed open at both ends of a hop with a barrier, and each took its easiest such hop. r²SCAN ran 12 of them for the host's own atom, and these are among those that it confirmed. So they aren't a fair sample of all its sites, and probably favour that atom over a guest. A guest starts from that atom's band. The potential also relaxed three bowed paths for it, and r²SCAN ran the lowest that went another way, if that was about as low. Other neighbours' hops, and the vacancy's way back round the guest, weren't tried.", "definitions": "The substitution energy is that of exchanging a host atom for the guest, with both elements as reservoirs. It and the binding count from any lower state to which the host relaxed once its atom was put back (host_settled_by_eV). A vacancy's formation energy is against its own element too. The binding is positive where the guest makes the vacancy cheaper to form. The barrier is the path's top over its start. The activation over the host's own atom is the guest's barrier, less that atom's on the same hop and less the binding. An element's reference is its crystal, relaxed in each functional: face-centred cubic Pd (μB an atom: 0.4 in r²SCAN, 0.2 in PBEsol, 0.4 in RPBE, though the real metal is no magnet); face-centred cubic Cu; hexagonal close-packed Zr. A rate is (kT/h) exp(−barrier/kT), with that prefactor assumed, for a guest that is already at the start. It ignores the hop back, and so is no rate of diffusion. Neighbours lie within 0.45 Å of the sum of the two covalent radii. Charges and volumes are Bader's, and are null where the program warned of unstable basins at or beside the guest, and for Be, whose charges proved erratic. Moments are Hirshfeld's, and in a host that is otherwise no magnet a small one on the cell alone may be an artefact. atoms_near lists those within 3.6 Å of the guest, by their x, y and z from it in Å. band is at the one k-point, and gives each image's distance of the guest from its start in Å, and its energy in eV. Of the other bands, an unfinished one was usually stopped as too high, so its top is no saddle, and one to no well ends under 0.05 eV below its top. band's_warnings are the program's own codes. estimated_change_at_a_relaxed_volume_eV comes from the pressures and the bulk modulus, and isn't included in any value.", "lab_check": "This missed its check. In 14 cases in glasses of metals alone, changes between guests in the main method's mean activation over the host's own atom were set against those in measured activation energies of diffusion (Hahn et al., 1987; Dörner and Mehrer, 1991; Sharma et al., 1994; Faupel et al., 2003). They were off by a mean of 0.28 eV, or 99% of their measured size, and 3 of the 6 over 0.3 eV had the right sign. No barrier, binding, substitution energy or vacancy's energy was checked by itself.", "known_errors": "Sites differ, and one guest's barriers in one host scatter by a median 60% of their mean. A missed path leaves a barrier too high. Twice as many bowed paths from another seed moved 48 barriers by a mean of 0.000 eV (0.0% of their mean size). Going from the one k-point to the mesh moved 1309 barriers of voids and vacancies by a mean of 0.05 eV (5% of their mean size), and a 3×3×3 mesh then moved 16 voids' barriers by a mean of 0.02 eV (1% of their mean size). VASP's r²SCAN, on the same structures, differed from 23 barriers by a mean of 0.005 eV (0.5% of their mean size). The test of a top's order left 13 voids' barriers unchanged, 12 of them in metallic glasses. Three more, in trial cells of nitrides, gave no comparison, as the repeat found a lower start. No larger cell was tried.", "the_host": {"cells": "3 periodic cells with no surface, chosen from four or five for a low energy and no strong Bragg peak, though so small a cell can be partly ordered or demixed. Learned potentials quenched them from the melt (NEP89, under 1 GPa, at about 1 and 6 K/ps). The learned PET-MAD-S 1.6 annealed each briefly and kept whichever of 530 or more local disturbances, swaps of unlike atoms among them, lowered it, and r²SCAN relaxed it to about zero stress. Such a glass can still settle further, and a deposited film can be more porous, less pure or crystalline.", "atoms_in_a_cell": {"Cu": 50, "Zr": 50}, "in_r²SCAN_without_spin": {"density_g_cm3": 7.39, "one_cell's_rough_bulk_modulus_GPa": 120, "states_at_the_Fermi_level_per_eV_and_atom": 0.82}}, "over_the_hops": {"on_Cu_sites": {"substitution_energy_eV": {"count": 3, "mean": {"r²SCAN": -0.91, "PBEsol": -0.91, "RPBE": -0.89}, "r²SCAN's_range": [-1.1, -0.8], "r²SCAN's_standard_error": 0.09, "methods'_agreement_beyond_0.05_eV": {"on_each_member's_sign": {"agree": 3, "disagree": 0}, "on_each_pair's_order": {"agree": 2, "disagree": 0, "too_close_to_tell": 1}}}, "binding_to_the_vacancy_eV": {"count": 3, "mean": {"r²SCAN": 0.14, "PBEsol": 0.13, "RPBE": 0.12}, "r²SCAN's_range": [-0.03, 0.33], "r²SCAN's_standard_error": 0.1, "methods'_agreement_beyond_0.05_eV": {"on_each_member's_sign": {"agree": 2, "disagree": 0, "too_close_to_tell": 1}, "on_each_pair's_order": {"agree": 3, "disagree": 0}}}, "barrier_eV": {"count": 3, "mean": {"r²SCAN": 0.76, "PBEsol": 0.77, "RPBE": 0.7}, "r²SCAN's_range": [0.1, 1.75], "r²SCAN's_standard_error": 0.5, "methods'_agreement_beyond_0.05_eV": {"on_each_member's_sign": {"agree": 3, "disagree": 0}, "on_each_pair's_order": {"agree": 3, "disagree": 0}}}, "activation_over_the_host's_own_atom_eV": {"count": 3, "mean": {"r²SCAN": -0.23, "PBEsol": -0.19, "RPBE": -0.18}, "r²SCAN's_range": [-0.34, -0.07], "r²SCAN's_standard_error": 0.08, "methods'_agreement_beyond_0.05_eV": {"on_each_member's_sign": {"agree": 2, "disagree": 0, "too_close_to_tell": 1}, "on_each_pair's_order": {"agree": 2, "disagree": 0, "too_close_to_tell": 1}}}}, "on_Zr_sites": {"substitution_energy_eV": {"count": 1, "mean": {"r²SCAN": -0.52, "PBEsol": -0.58, "RPBE": -0.53}, "methods'_agreement_beyond_0.05_eV": {"on_each_member's_sign": {"agree": 1, "disagree": 0}}}, "binding_to_the_vacancy_eV": null, "barrier_eV": null, "activation_over_the_host's_own_atom_eV": null}}, "hops": [{"hop": 1, "cell": 1, "between_sites_of": "Cu", "doubts": ["Some of these results are doubtful; see the notes after them."], "barrier_eV": {"r²SCAN": 0.43, "PBEsol": 0.44, "RPBE": 0.41}, "end_over_start_eV": {"r²SCAN": 0.43, "PBEsol": 0.47, "RPBE": 0.46}, "substitution_energy_eV": {"r²SCAN": -0.83, "PBEsol": -0.82, "RPBE": -0.81}, "binding_to_the_vacancy_eV": {"r²SCAN": 0.11, "PBEsol": 0.1, "RPBE": 0.12}, "activation_over_the_host's_own_atom_eV": {"r²SCAN": -0.26, "PBEsol": -0.25, "RPBE": -0.21}, "barrier_of_the_host's_own_atom_eV": {"r²SCAN": 0.57, "PBEsol": 0.59, "RPBE": 0.5}, "vacancy's_formation_energy_with_no_guest_eV": {"r²SCAN": 0.63, "PBEsol": 0.57, "RPBE": 0.49}, "log10_of_the_hop's_rate_per_s": {"100 °C": {"r²SCAN": 7.1, "PBEsol": 6.9, "RPBE": 7.4, "spread": 0.5}, "400 °C": {"r²SCAN": 9.9, "PBEsol": 9.9, "RPBE": 10.1, "spread": 0.2}}, "in_r²SCAN": {"with_no_vacancy": {"distance_from_the_site_Å": 0.1, "neighbours": {"Cu": {"count": 4, "shortest_Å": 2.54, "mean_Å": 2.68}, "Zr": {"count": 6, "shortest_Å": 2.67, "mean_Å": 2.8}}, "charge_e": -1.37, "volume_Å³": 20.5, "moment_μB": 0.0}, "at_the_start": {"neighbours": {"Cu": {"count": 4, "shortest_Å": 2.61, "mean_Å": 2.79}, "Zr": {"count": 6, "shortest_Å": 2.68, "mean_Å": 2.78}}, "charge_e": null, "moment_μB": 0.0}, "at_the_top": {"neighbours": {"Cu": {"count": 3, "shortest_Å": 2.57, "mean_Å": 2.78}, "Zr": {"count": 6, "shortest_Å": 2.61, "mean_Å": 2.96}}, "charge_e": -1.18, "volume_Å³": 22.4, "moment_μB": 0.0}, "moving_most_across_the_top": "the guest", "at_the_end": {"neighbours": {"Cu": {"count": 4, "shortest_Å": 2.49, "mean_Å": 2.71}, "Zr": {"count": 6, "shortest_Å": 2.61, "mean_Å": 3.0}}, "charge_e": -1.17, "volume_Å³": 22.3, "moment_μB": 0.0}, "jump_Å": 1.74, "neighbours_left_behind": 4, "other_atoms_that_moved_over_1_Å": [], "band": [[0.0, 0.0], [0.2, 0.03], [0.5, 0.1], [0.7, 0.22], [1.1, 0.41], [1.4, 0.45], [1.7, 0.43]], "moved_with_spin": false, "rise_in_the_cell's_pressure_from_start_to_top_GPa": 0.02, "estimated_change_at_a_relaxed_volume_eV": {"barrier": 0.0}}, "notes_on_the_results": {"doubts": ["The end lies under 0.05 eV below the top, on the band or in the single points, so the guest may fall straight back."]}}, {"hop": 2, "cell": 1, "between_sites_of": "Zr", "no_barrier": "Beside this guest, a host atom (Cu) moved into the vacancy, so the guest doesn't make this hop.", "no_binding": "The vacancy didn't stay open beside this guest.", "substitution_energy_eV": {"r²SCAN": -0.52, "PBEsol": -0.58, "RPBE": -0.53}, "barrier_of_the_host's_own_atom_eV": {"r²SCAN": 0.26, "PBEsol": 0.25, "RPBE": 0.29}, "vacancy's_formation_energy_with_no_guest_eV": {"r²SCAN": 2.32, "PBEsol": 2.31, "RPBE": 2.01}, "in_r²SCAN": {"with_no_vacancy": {"distance_from_the_site_Å": 0.1, "neighbours": {"Cu": {"count": 5, "shortest_Å": 2.67, "mean_Å": 2.72}, "Zr": {"count": 7, "shortest_Å": 2.83, "mean_Å": 3.13}}, "charge_e": null, "moment_μB": 0.0}, "at_the_start": {"neighbours": {"Cu": {"count": 5, "shortest_Å": 2.66, "mean_Å": 2.7}, "Zr": {"count": 7, "shortest_Å": 2.79, "mean_Å": 3.06}}, "charge_e": null, "moment_μB": 0.0, "cell's_moment_μB": 0.7, "atoms_near": "Cu -0.88 2.07 1.41; Cu -1.21 0.19 -2.37; Cu -1.54 -2.19 0.33; Cu 0.70 -2.24 1.41; Cu 1.63 1.95 1.08; Zr 2.56 -1.10 -0.04; Zr -0.47 2.67 -1.08; Zr -2.85 0.35 0.50; Zr 0.18 -2.38 -1.87; Zr -1.29 -0.52 2.72; Zr 1.64 0.14 -2.86; Zr 1.71 0.01 2.94; Cu 2.33 2.28 -1.29"}}}, {"hop": 3, "cell": 2, "between_sites_of": "Cu", "barrier_eV": {"r²SCAN": 1.75, "PBEsol": 1.76, "RPBE": 1.63}, "end_over_start_eV": {"r²SCAN": -0.17, "PBEsol": -0.16, "RPBE": -0.08}, "substitution_energy_eV": {"r²SCAN": -1.1, "PBEsol": -1.1, "RPBE": -1.06}, "binding_to_the_vacancy_eV": {"r²SCAN": -0.03, "PBEsol": -0.02, "RPBE": -0.01}, "activation_over_the_host's_own_atom_eV": {"r²SCAN": -0.07, "PBEsol": -0.05, "RPBE": -0.04}, "barrier_of_the_host's_own_atom_eV": {"PBEsol": 1.83}, "vacancy's_formation_energy_with_no_guest_eV": {"PBEsol": 1.41, "RPBE": 1.33}, "log10_of_the_hop's_rate_per_s": {"100 °C": {"r²SCAN": -10.8, "PBEsol": -10.9, "RPBE": -9.1, "spread": 1.8}, "400 °C": {"r²SCAN": 0.0, "PBEsol": 0.0, "RPBE": 1.0, "spread": 1.0}}, "in_r²SCAN": {"with_no_vacancy": {"distance_from_the_site_Å": 0.1, "neighbours": {"Cu": {"count": 2, "shortest_Å": 2.76, "mean_Å": 2.95}, "Zr": {"count": 9, "shortest_Å": 2.65, "mean_Å": 2.91}}, "charge_e": null, "moment_μB": 0.0, "cell's_moment_μB": 2.2}, "at_the_start": {"neighbours": {"Cu": {"count": 1, "shortest_Å": 2.73, "mean_Å": 2.73}, "Zr": {"count": 9, "shortest_Å": 2.65, "mean_Å": 2.9}}, "charge_e": null, "moment_μB": 0.0, "cell's_moment_μB": 0.6, "atoms_near": "Zr -0.02 2.58 0.61; Cu -2.29 1.35 -0.62; Zr 2.30 -1.34 0.78; Zr -2.11 -1.50 -1.03; Zr -0.54 -2.27 1.74; Zr 2.37 0.85 -1.48; Zr -0.64 0.86 -2.74; Zr 1.07 0.40 2.75; Zr 0.89 -1.83 -2.22; Zr -2.46 0.24 1.88"}, "at_the_top": {"neighbours": {"Cu": {"count": 2, "shortest_Å": 2.92, "mean_Å": 3.04}, "Zr": {"count": 6, "shortest_Å": 2.56, "mean_Å": 2.84}}, "charge_e": null, "moment_μB": 0.0, "cell's_moment_μB": 0.9}, "moving_most_across_the_top": "the guest", "at_the_end": {"neighbours": {"Cu": {"count": 2, "shortest_Å": 2.69, "mean_Å": 2.87}, "Zr": {"count": 9, "shortest_Å": 2.66, "mean_Å": 2.97}}, "charge_e": -1.77, "volume_Å³": 24.6, "moment_μB": 0.0, "cell's_moment_μB": 1.5}, "jump_Å": 3.36, "neighbours_left_behind": 6, "other_atoms_that_moved_over_1_Å": [], "band": [[0.0, 0.0], [0.1, 0.08], [0.3, 0.49], [0.8, 1.15], [1.4, 1.56], [1.9, 1.8], [2.5, 1.08], [3.0, 0.34], [3.2, 0.08], [3.3, -0.07], [3.4, -0.11]], "moved_with_spin": false, "rise_in_the_cell's_pressure_from_start_to_top_GPa": 0.29, "estimated_change_at_a_relaxed_volume_eV": {"barrier": 0.0}}}, {"hop": 4, "cell": 3, "between_sites_of": "Cu", "barrier_eV": {"r²SCAN": 0.1, "PBEsol": 0.1, "RPBE": 0.06}, "end_over_start_eV": {"r²SCAN": -0.63, "PBEsol": -0.65, "RPBE": -0.55}, "substitution_energy_eV": {"r²SCAN": -0.8, "PBEsol": -0.8, "RPBE": -0.8}, "binding_to_the_vacancy_eV": {"r²SCAN": 0.33, "PBEsol": 0.32, "RPBE": 0.26}, "activation_over_the_host's_own_atom_eV": {"r²SCAN": -0.34, "PBEsol": -0.28, "RPBE": -0.28}, "barrier_of_the_host's_own_atom_eV": {"r²SCAN": 0.12, "PBEsol": 0.07, "RPBE": 0.08}, "log10_of_the_hop's_rate_per_s": {"100 °C": {"r²SCAN": 11.5, "PBEsol": 11.5, "RPBE": 12.1, "spread": 0.6}, "400 °C": {"r²SCAN": 12.4, "PBEsol": 12.4, "RPBE": 12.7, "spread": 0.3}}, "in_r²SCAN": {"with_no_vacancy": {"distance_from_the_site_Å": 0.0, "neighbours": {"Cu": {"count": 3, "shortest_Å": 2.52, "mean_Å": 2.59}, "Zr": {"count": 7, "shortest_Å": 2.64, "mean_Å": 2.87}}, "charge_e": null, "moment_μB": 0.0, "cell's_moment_μB": 1.4}, "at_the_start": {"neighbours": {"Cu": {"count": 2, "shortest_Å": 2.79, "mean_Å": 2.81}, "Zr": {"count": 7, "shortest_Å": 2.68, "mean_Å": 2.86}}, "charge_e": -1.6, "volume_Å³": 24.6, "moment_μB": 0.0, "cell's_moment_μB": 1.0}, "at_the_top": {"neighbours": {"Cu": {"count": 1, "shortest_Å": 3.12, "mean_Å": 3.12}, "Zr": {"count": 6, "shortest_Å": 2.74, "mean_Å": 2.84}}, "charge_e": -1.48, "volume_Å³": 24.9, "moment_μB": 0.0, "cell's_moment_μB": 0.2}, "moving_most_across_the_top": "the guest", "at_the_end": {"neighbours": {"Cu": {"count": 4, "shortest_Å": 2.67, "mean_Å": 2.77}, "Zr": {"count": 7, "shortest_Å": 2.84, "mean_Å": 2.93}}, "charge_e": null, "moment_μB": 0.0, "cell's_moment_μB": 0.1}, "jump_Å": 1.76, "neighbours_left_behind": 4, "other_atoms_that_moved_over_1_Å": [], "band": [[0.0, 0.0], [0.1, 0.02], [0.6, 0.13], [1.0, -0.03], [1.3, -0.36], [1.6, -0.56], [1.8, -0.59]], "moved_with_spin": false, "rise_in_the_cell's_pressure_from_start_to_top_GPa": -0.1, "estimated_change_at_a_relaxed_volume_eV": {"barrier": 0.0}}}], "run_times": ["r²SCAN relaxations and elastic bands in our DFT code, for a hop into a vacancy, 6 runs (99 atoms): 26 to 61 s each on one H100.", "searches for lower electronic states, and single points in r²SCAN, PBEsol and RPBE, in our DFT code, 6 runs (99 to 100 atoms): 63 to 304 s each on one H200.", "a search for paths on the learned potential PET-MAD-S 1.6, 4 runs (99 atoms): 158 to 832 s each on 4 vCPUs (AMD EPYC).", "searches for lower electronic states, and single points in r²SCAN, PBEsol and RPBE, in our DFT code, 9 runs (99 to 100 atoms): 48 to 293 s each on one H100.", "r²SCAN relaxations in our DFT code, of a guest on the host's site, 4 runs (100 atoms): 174 to 205 s each on 8 vCPUs (AMD EPYC 9755).", "r²SCAN relaxations and elastic bands in our DFT code, for a hop into a vacancy, 2 runs (99 atoms): 30 to 34 s each on one H200.", "r²SCAN relaxation of an element's crystal in our DFT code, 3 runs (1 to 2 atoms): 9 to 12 s each on 8 vCPUs (AMD EPYC).", "PBEsol relaxation of an element's crystal in our DFT code, 3 runs (1 to 2 atoms): 7 to 9 s each on 8 vCPUs (AMD EPYC).", "RPBE relaxation of an element's crystal in our DFT code, 3 runs (1 to 2 atoms): 8 to 9 s each on 8 vCPUs (AMD EPYC)."]}